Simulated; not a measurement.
{"material": "Cu(001) on Si₂N₂O(110) (sinoite structure)", "family": "metal films on covalent crystals", "design": {"metal": "Cu(001)", "substrate": "Si2N2O(110)"}, "interface": "Cu(001) on Si₂N₂O(110) (sinoite structure)", "metal_structure": "fcc", "model": "A clean film on a clean face, at 0 K. It is strained to a common cell with at least six of its atoms to a layer, and never to a smaller one or a multiple of that, even where the two lattices match, so it usually meets the face at many different sites. The work of adhesion is the work to part them, or twice the metal's surface energy if that is less. The contact angle follows from it by the Young–Dupré equation.", "method": "r²SCAN+rVV10 with PAW at 450 eV, in the DFT code. The learned potential PET-MAD searched for the face's reconstruction and the film's placing, and DFT relaxed the lowest that it found, with the ceramic's lower half held and the film's outer layers rigid. There is no dipole correction. Each material's crystal and surface energy, and an insulator's band edges, were calculated once beforehand, and aren't among this design's timed runs.", "check_against_measurements": {"summary": "This method failed its check. The work of adhesion was compared with published wetting, mostly read at second hand. Nearly all is of liquid drops, whose works were divided by 0.78, the median ratio of the liquids' measured tensions to the calculated surface energies. On 27 pairs, changes were 0.65 J/m² off, where 0.45 was allowed and predicting none gives 0.61, and the values were 0.7 J/m² too high on average, perhaps because the measured faces were oxidised. Changes of metal on one crystal were 0.44 off, against 0.70, and changes of crystal 0.92, against 0.36. The angle was not scored, and the height and the barrier are unchecked. Only six of the listed crystals were compared, and no film of Sb, Bi or a compound.", "properties": {}}, "work_of_adhesion_J_per_m2": 1.71, "work_to_part_J_per_m2": 1.71, "work_to_part_before_sides_relax_J_per_m2": 2.62, "work_to_part_by_PET_MAD_J_per_m2": 1.36, "given_back_as_sides_relax_J_per_m2": {"film": 0.15, "ceramic": 0.76}, "contact_angle_degrees": 99, "metal_surface_energy_J_per_m2": 2.02, "ceramic_surface_energy_mean_of_both_faces_J_per_m2": 2.17, "first_layer_above_highest_ceramic_atom_angstrom": 1.78, "first_layer_to_nearest_ceramic_atom": {"Cu–N": {"least_angstrom": 1.94, "mean_angstrom": 2.73, "film_atoms": 12, "film_atoms_near_the_least": 4, "near_means_within_angstrom": 0.35}, "Cu–Si": {"least_angstrom": 2.24, "mean_angstrom": 2.77, "film_atoms": 12, "film_atoms_near_the_least": 5, "near_means_within_angstrom": 0.35}, "Cu–O": {"least_angstrom": 2.39, "mean_angstrom": 3.18, "film_atoms": 12, "film_atoms_near_the_least": 2, "near_means_within_angstrom": 0.35}}, "in_the_top_angstrom_of_a_cell_of_the_bare_face": "1 N, 1 Si and 1 O", "area_angstrom2": 75.8, "film_principal_strains": [0.0607, -0.0612], "angle_as_laid_between_film_shortest_in_plane_bond_and_face_shortest_repeat_degrees": 40.7, "k_mesh": [4, 3, 1], "electron_barrier_with_HSE06_edges_eV": 4.12, "ceramic_HSE06_gap_on_its_mesh_eV": 6.68, "barrier_range_over_the_middle_atoms_eV": 0.36, "barrier_definition": "The bulk's HSE06 conduction edge, lined up on the electrostatic potential at the slab's middle atoms, less the slab's r²SCAN+rVV10 Fermi level. The range is the span of those atoms' line-ups. That span is between single sites of a thin, relaxed slab, and isn't the mean's error. In 173 test designs the innermost atoms alone moved the mean by at most about 0.25 eV.", "bulk_HSE06_and_r2SCAN_edges_seconds_on_16_CPUs": 11, "crystals": ["Si₂N₂O is indexed in Cmc21, with a = 8.867 Å, b = 5.481 Å, c = 4.845 Å, as DFT relaxed it. It started from the Crystallography Open Database's entry 2000185, which PET-MAD relaxed first."], "structure_relaxed_by_PET_MAD": {"cell_angstrom": [[4.845, 5.212, 0.0], [-9.69, 5.212, 0.0], [0.0, 0.0, 26.064]], "elements": ["N", "N", "N", "Si", "Si", "Si", "O", "O", "O", "N", "N", "N", "Si", "Si", "Si", "Si", "Si", "Si", "N", "N", "N", "O", "O", "O", "Si", "Si", "Si", "N", "N", "N", "N", "N", "N", "Si", "Si", "Si", "O", "O", "O", "N", "N", "N", "Si", "Si", "Si", "Si", "Si", "Si", "N", "N", "N", "O", "O", "O", "Si", "Si", "Si", "N", "N", "N", "Cu", "Cu", "Cu", "Cu", "Cu", "Cu", "Cu", "Cu", "Cu", "Cu", "Cu", "Cu", "Cu", "Cu", "Cu", "Cu", "Cu", "Cu", "Cu", "Cu", "Cu", "Cu", "Cu", "Cu", "Cu", "Cu", "Cu", "Cu", "Cu", "Cu", "Cu", "Cu", "Cu", "Cu", "Cu", "Cu", "Cu", "Cu", "Cu", "Cu", "Cu", "Cu", "Cu", "Cu", "Cu", "Cu", "Cu", "Cu"], "positions_angstrom": [[-4.111, 8.707, 5.5], [0.734, 3.495, 5.5], [-4.111, 3.495, 5.5], [-2.609, 9.068, 5.913], [2.236, 3.856, 5.913], [-2.609, 3.856, 5.913], [-2.027, 5.338, 6.029], [-6.872, 5.338, 6.029], [2.818, 5.338, 6.029], [-1.66, 7.904, 6.653], [-6.505, 7.904, 6.653], [-1.66, 2.692, 6.653], [-4.81, 2.925, 6.9], [-4.81, 8.137, 6.9], [0.035, 2.925, 6.9], [-2.415, 6.454, 7.186], [-7.26, 6.454, 7.186], [2.43, 6.454, 7.186], [-4.095, 6.64, 7.472], [0.75, 1.427, 7.472], [0.75, 6.64, 7.472], [-4.623, 9.217, 8.137], [0.222, 4.005, 8.137], [-4.623, 4.005, 8.137], [-0.002, 5.551, 8.589], [-4.847, 5.551, 8.589], [-0.002, 0.339, 8.589], [-1.678, 5.931, 8.65], [-6.523, 5.931, 8.65], [3.167, 5.931, 8.65], [-4.093, 5.756, 10.121], [-8.942, 5.703, 10.133], [0.752, 5.732, 10.132], [-2.418, 6.128, 10.205], [-7.272, 6.094, 10.206], [2.431, 6.092, 10.209], [-2.175, 7.636, 10.756], [-7.043, 7.611, 10.724], [-2.138, 2.387, 10.754], [-6.504, 5.021, 11.323], [3.164, 4.966, 11.291], [-1.663, 5.016, 11.293], [0.01, 5.203, 11.59], [-4.828, 5.244, 11.588], [-4.857, 10.425, 11.598], [-2.369, 8.77, 11.923], [2.414, 3.516, 11.891], [-2.393, 3.558, 11.865], [-4.053, 9.03, 12.226], [0.727, 3.765, 12.188], [-4.077, 3.786, 12.096], [-4.498, 6.404, 12.706], [0.206, 1.186, 12.69], [0.336, 6.346, 12.733], [0.062, 7.895, 13.208], [-4.878, 7.913, 13.239], [-0.072, 2.68, 13.289], [-1.575, 8.276, 13.35], [-6.529, 8.281, 13.353], [-1.73, 3.103, 13.381], [1.134, 10.935, 15.165], [3.3, 9.494, 15.038], [5.396, 7.547, 15.436], [-2.405, 10.969, 15.291], [-0.442, 9.155, 15.182], [1.772, 7.686, 14.928], [3.815, 5.784, 15.213], [-3.966, 9.144, 15.228], [-2.103, 7.421, 15.042], [5.086, 11.08, 15.102], [7.054, 9.162, 14.967], [-0.752, 12.668, 15.378], [1.105, 12.651, 16.997], [3.106, 11.02, 16.894], [5.105, 9.37, 16.93], [7.151, 7.525, 17.062], [-0.537, 10.903, 16.997], [1.501, 9.256, 16.924], [3.473, 7.587, 16.957], [5.553, 5.725, 17.01], [-2.151, 9.18, 16.988], [-0.051, 7.472, 16.935], [1.961, 5.778, 16.849], [3.881, 4.071, 16.993], [1.296, 10.981, 18.783], [3.315, 9.244, 18.783], [5.334, 7.507, 18.783], [-2.338, 10.981, 18.783], [-0.319, 9.244, 18.783], [1.7, 7.507, 18.783], [3.718, 5.769, 18.783], [-3.953, 9.244, 18.783], [-1.934, 7.507, 18.783], [4.93, 10.981, 18.783], [6.948, 9.244, 18.783], [-0.723, 12.719, 18.783], [1.094, 12.719, 20.564], [3.113, 10.981, 20.564], [5.132, 9.244, 20.564], [7.15, 7.507, 20.564], [-0.521, 10.981, 20.564], [1.498, 9.244, 20.564], [3.517, 7.507, 20.564], [5.535, 5.769, 20.564], [-2.136, 9.244, 20.564], [-0.117, 7.507, 20.564], [1.902, 5.769, 20.564], [3.92, 4.032, 20.564]]}, "structure_relaxed_by_DFT": {"cell_angstrom": [[4.845, 5.212, 0.0], [-9.69, 5.212, 0.0], [0.0, 0.0, 26.064]], "elements": ["N", "N", "N", "Si", "Si", "Si", "O", "O", "O", "N", "N", "N", "Si", "Si", "Si", "Si", "Si", "Si", "N", "N", "N", "O", "O", "O", "Si", "Si", "Si", "N", "N", "N", "N", "N", "N", "Si", "Si", "Si", "O", "O", "O", "N", "N", "N", "Si", "Si", "Si", "Si", "Si", "Si", "N", "N", "N", "O", "O", "O", "Si", "Si", "Si", "N", "N", "N", "Cu", "Cu", "Cu", "Cu", "Cu", "Cu", "Cu", "Cu", "Cu", "Cu", "Cu", "Cu", "Cu", "Cu", "Cu", "Cu", "Cu", "Cu", "Cu", "Cu", "Cu", "Cu", "Cu", "Cu", "Cu", "Cu", "Cu", "Cu", "Cu", "Cu", "Cu", "Cu", "Cu", "Cu", "Cu", "Cu", "Cu", "Cu", "Cu", "Cu", "Cu", "Cu", "Cu", "Cu", "Cu", "Cu", "Cu", "Cu"], "positions_angstrom": [[-4.111, 8.707, 5.5], [0.734, 3.495, 5.5], [-4.111, 3.495, 5.5], [-2.609, 9.068, 5.913], [2.236, 3.856, 5.913], [-2.609, 3.856, 5.913], [-2.027, 5.338, 6.029], [-6.872, 5.338, 6.029], [2.818, 5.338, 6.029], [-1.66, 7.904, 6.653], [-6.505, 7.904, 6.653], [-1.66, 2.692, 6.653], [-4.81, 2.925, 6.9], [-4.81, 8.137, 6.9], [0.035, 2.925, 6.9], [-2.415, 6.454, 7.186], [-7.26, 6.454, 7.186], [2.43, 6.454, 7.186], [-4.095, 6.64, 7.472], [0.75, 1.427, 7.472], [0.75, 6.64, 7.472], [-4.623, 9.217, 8.137], [0.222, 4.005, 8.137], [-4.623, 4.005, 8.137], [-0.002, 5.551, 8.589], [-4.847, 5.551, 8.589], [-0.002, 0.339, 8.589], [-1.678, 5.931, 8.65], [-6.523, 5.931, 8.65], [3.167, 5.931, 8.65], [-4.096, 5.766, 10.125], [-8.942, 5.713, 10.129], [0.748, 5.735, 10.131], [-2.419, 6.135, 10.202], [-7.271, 6.102, 10.204], [2.427, 6.099, 10.205], [-2.152, 7.644, 10.736], [-7.029, 7.62, 10.707], [-2.132, 2.393, 10.74], [-6.504, 5.031, 11.323], [3.16, 4.972, 11.282], [-1.671, 5.017, 11.288], [0.005, 5.195, 11.585], [-4.825, 5.249, 11.596], [-4.858, 10.423, 11.591], [-2.365, 8.773, 11.903], [2.407, 3.521, 11.873], [-2.406, 3.559, 11.851], [-4.052, 9.014, 12.184], [0.717, 3.746, 12.16], [-4.087, 3.776, 12.081], [-4.493, 6.397, 12.729], [0.204, 1.16, 12.701], [0.32, 6.326, 12.737], [0.073, 7.883, 13.225], [-4.864, 7.927, 13.248], [-0.072, 2.665, 13.293], [-1.572, 8.275, 13.335], [-6.522, 8.306, 13.333], [-1.736, 3.102, 13.366], [1.169, 10.923, 15.153], [3.36, 9.445, 15.034], [5.44, 7.546, 15.408], [-2.403, 10.938, 15.302], [-0.447, 9.19, 15.166], [1.775, 7.683, 14.909], [3.813, 5.816, 15.193], [-4.014, 9.169, 15.228], [-2.161, 7.49, 15.008], [5.072, 11.091, 15.084], [7.091, 9.188, 14.926], [-0.757, 12.64, 15.365], [1.103, 12.646, 16.965], [3.105, 11.025, 16.853], [5.118, 9.367, 16.898], [7.163, 7.515, 17.04], [-0.535, 10.893, 16.975], [1.516, 9.248, 16.892], [3.485, 7.59, 16.929], [5.538, 5.735, 16.992], [-2.154, 9.172, 16.966], [-0.065, 7.484, 16.9], [1.962, 5.786, 16.822], [3.865, 4.074, 16.957], [1.296, 10.978, 18.732], [3.314, 9.241, 18.732], [5.333, 7.503, 18.732], [-2.338, 10.978, 18.732], [-0.32, 9.241, 18.732], [1.699, 7.503, 18.732], [3.718, 5.766, 18.732], [-3.953, 9.241, 18.732], [-1.934, 7.503, 18.732], [4.929, 10.978, 18.732], [6.948, 9.241, 18.732], [-0.723, 12.716, 18.732], [1.094, 12.716, 20.513], [3.112, 10.978, 20.513], [5.131, 9.241, 20.513], [7.15, 7.504, 20.513], [-0.521, 10.978, 20.513], [1.497, 9.241, 20.513], [3.516, 7.504, 20.513], [5.535, 5.766, 20.513], [-2.136, 9.241, 20.513], [-0.118, 7.504, 20.513], [1.901, 5.766, 20.513], [3.92, 4.029, 20.513]]}, "run_times": ["search of a film's placings with PET-MAD (108 atoms): 105 s on 16 vCPUs (AMD EPYC).", "r²SCAN+rVV10 relaxation of a slab, 5 runs (48 to 108 atoms): 39 to 950 s each on 16 vCPUs (AMD EPYC, Intel Xeon).", "r²SCAN+rVV10 levels of a slab (108 atoms): 175 s on 16 vCPUs (Intel Xeon)."]}